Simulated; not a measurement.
{"formula": "RbZn4AsP2", "space_group": "P4/mmm", "property": "relaxed structure and formation energy", "method": {"name": "r²SCAN", "program": "dft", "known_error": "On compounds other than oxides and halides in our tests, it missed measured formation enthalpies by 0.06 eV per atom and volumes by 1.6% on average. Its competing phases and elements may have used any of our builds. Put on one zero, their energies agreed within 0.13 meV per atom in nine of ten, but about one magnetic run in fifty ended in another state."}, "notes": ["A learned potential took the relaxation's first steps, and DFT finished it. No distortion of lower symmetry was looked for, except any that an order of spins or orbitals brings, so the crystal may be unstable against one.", "The hull is built from a list of measured and predicted phases of these elements, in the same method. Most of those were relaxed by a learned potential and then loosely by DFT, which in a few left the potential's cell as it was."], "caution": "Some of these results are doubtful; see the notes after them.", "structure": {"cell": {"a": 4.069, "c": 10.285}, "sites": [["Rb", "1a", 0, 0, 0], ["Zn", "4i", 0, 0.5, 0.3383], ["As", "1b", 0, 0, 0.5], ["P", "2h", 0.5, 0.5, 0.2143]], "relaxed_in": "r²SCAN", "before_relaxation": {"source": "a calculated one, made by putting other elements into a structure from the Materials Project or the Crystallography Open Database and relaxing it with the learned potential PET-OMat", "space_group": "P4/mmm", "cell": {"a": 4.126, "c": 10.375}, "sites": [["Rb", "1a", 0, 0, 0], ["Zn", "4i", 0, 0.5, 0.3381], ["As", "1b", 0, 0, 0.5], ["P", "2h", 0.5, 0.5, 0.2145]]}}, "values": {"formation_energy_eV_per_atom": -0.393, "energy_above_hull_meV_per_atom": 12, "cohesive_energy_eV_per_atom": 2.43, "band_gap_eV": 0.57, "gap_is_direct": true, "least_direct_gap_eV": 0.57, "density_g_per_cm3": 4.72, "volume_Å3_per_atom": 21.29, "magnetic_order": "none", "dimensions_of_bonding": 3, "is_polar": false, "nearest_neighbours_Å": {"Zn–P": 2.4, "Zn–As": 2.63, "Rb–P": 3.62}, "neighbours": {"Rb": "8 P at 3.62 Å [RbP₈ cube]", "Zn": "2 P at 2.40 Å, 2 As at 2.63 Å and 4 Zn at 2.88 Å [ZnP₂As₂ tetrahedron, angles 101 to 116°]", "As": "8 Zn at 2.63 Å", "P": "4 Zn at 2.40 Å and 4 Rb at 3.62 Å"}, "lowest_mixture_of_other_formulas": [{"formula": "RbZn4P3", "space_group": "P4/mmm", "share_of_atoms": 0.5, "formation_energy_eV_per_atom": -0.408, "structure_is_from": "the Materials Project"}, {"formula": "RbZn4As2P", "space_group": "P4/mmm", "share_of_atoms": 0.5, "formation_energy_eV_per_atom": -0.402, "structure_is_from": "OQMD"}], "energy_above_that_mixture_meV_per_atom": 12}, "notes_on_the_results": {"notes": ["With a gap as narrow as this crystal's, r²SCAN can put the wrong valley lowest, as it does in Ge.", "Through its 2 As and 2 P, Zn shares edges with 5 Zn, and corners with 10 Zn (Zn–P/As–Zn 101 to 180°). That count leaves out Rb.", "The formation energy is relative to bcc Rb, hcp Zn, black As (not its usual form) and black P (measured enthalpies usually start from red P or else from white P, which lies higher).", "Another structure of this formula, one from our own calculations in space group P4mm, lies 11 meV per atom below the crystal. That structure has a formation energy of −0.404 eV per atom and 21.1 Å³ per atom, and is listed with 8 atoms in its primitive cell. On its own mesh of k-points, that structure's gap is 0.3 eV in r²SCAN (a full calculation, which looks between those k-points, may find it up to 1 eV narrower, or closed).", "No moments survive from a start with parallel spins.", "The band gap is direct, at Γ.", "At its size, the gap in r²SCAN is typically 20 to 40% too narrow, by our tests, and can be under half the real one."]}, "run_times": {"relaxation_and_ground_state": ["The learned potential PET-MAD, first guess at the structure, which DFT may not use (8 atoms): 12 s on 4 vCPUs (AMD EPYC).", "r²SCAN single point, 2 runs (8 atoms): 6 s (64 k-points, spin-polarised) and 6 s (256 k-points) on 4 vCPUs (AMD EPYC).", "r²SCAN relaxation (8 atoms, 100 k-points, 5 steps): 14 s on 4 vCPUs (Intel Xeon).", "r²SCAN single point with band energies, 4 runs (8 atoms, 128 k-points): from 4 s (bands at 19 k-points) to 8 s (bands at 102 k-points) on 4 vCPUs (AMD EPYC), summing to 21 s.", "Together these used 3.9 vCPU-minutes."]}}